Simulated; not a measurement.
{"formula": "PrAgSn", "space_group": "P6_3mc", "property": "Seebeck coefficient against doping and temperature", "of": {"carriers": "holes"}, "method": {"name": "Boltzmann equation at a constant relaxation time, on HSE06's bands without spin–orbit coupling, as our own script fitted them to its levels and r²SCAN's", "program": "Our DFT code and BoltzTraP2 26.3.1", "known_error": "In our tests on five undoped semimetals at 300 K, it had the wrong sign in two, and missed the measured coefficients by 8 to 79 μV/K, while it gave another, Fe₂VAl, a false gap of about 1 eV. In later tests with our DFT code on ScAs and WSi₂, whose bands overlap by over 1 eV, it had the right signs, and missed their small coefficients by up to 7 μV/K. Our only test on a doped crystal whose bands overlap by over 0.1 eV in r²SCAN was Cu₃SbSe₄, which is really a semiconductor, and there it missed measured coefficients by up to 370 μV/K. Those tests were with spin–orbit coupling."}, "notes": ["BoltzTraP2 interpolated the bands from 661 k-points that symmetry leaves distinct, and misses further points near the edges by about 2 meV.", "Each mass is that of one parabolic band with as many holes and the same conductivity or Seebeck coefficient. Those are of the holes alone, and count the undoped crystal's own among them.", "The values without an axis are for grains of all orientations side by side.", "While one sign of carrier conducts, the coefficient depends on how the relaxation time changes with energy, and not on its length. The second set of values has scattering in proportion to the density of states, which in doped crystals missed measurements by more, nearly always falling short, and sometimes had the wrong sign. Among undoped semimetals it had the measured sign in CoSi, NbP, NbAs, TaAs and ScAs, but on r²SCAN's bands not in Fe₂VAl.", "Doping only moves the Fermi level in the static crystal's bands, which is crude at 10²¹ per cm³. Phonon drag and polarons are left out, and whether the crystal can be so doped or so heated isn't calculated.", "The remaining notes are on the crystal's structure and ground state.", "Pr is calculated as trivalent, with its 4f electrons held in the core, so their moment and levels are left out. Its PAW file is pslibrary's, regenerated with an added f projector that was set by agreement with VASP.", "The ground state's values with spin–orbit coupling are our DFT code's without it, plus the changes that VASP finds in r²SCAN, since our DFT code can't add it with our PAW files that hold 4f electrons in the core."], "caution": "Some of these results are doubtful; see the notes after them.", "values": {"net_doping_per_cm3": [1e+18, 1e+19, 1e+20, 1e+21], "seebeck_coefficient_microvolt_per_K": {"300 K": [-17, -17, -14, 14], "600 K": [-25, -24, -19, 26], "900 K": [-27, -26, -21, 36]}, "seebeck_coefficient_with_scattering_by_density_of_states_microvolt_per_K": {"300 K": [34, 35, 47, -28], "600 K": [69, 69, 68, -52], "900 K": [62, 62, 55, -51]}, "seebeck_coefficient_by_axis_microvolt_per_K": {"a": {"300 K": [-15, -15, -13, 9], "600 K": [-21, -21, -17, 17], "900 K": [-22, -22, -18, 26]}, "c": {"300 K": [-27, -26, -22, 29], "600 K": [-44, -43, -33, 53], "900 K": [-49, -48, -35, 70]}}, "conductivity_over_relaxation_time_1e18_per_ohm_m_s": {"300 K": [55, 55, 52, 62], "600 K": [56, 56, 54, 64], "900 K": [58, 58, 57, 66]}, "conductivity_over_relaxation_time_by_axis_1e18_per_ohm_m_s": {"a": {"300 K": [70, 70, 67, 70], "600 K": [71, 71, 68, 73], "900 K": [72, 72, 71, 76]}, "c": {"300 K": [25, 25, 23, 45], "600 K": [27, 27, 25, 46], "900 K": [30, 29, 28, 46]}}, "undoped_seebeck_coefficient_microvolt_per_K": {"300 K": -17, "600 K": -25, "900 K": -27}, "undoped_seebeck_coefficient_with_scattering_by_density_of_states_microvolt_per_K": {"300 K": 34, "600 K": 69, "900 K": 63}, "undoped_seebeck_coefficient_by_axis_microvolt_per_K": {"a": {"300 K": -15, "600 K": -21, "900 K": -22}, "c": {"300 K": -27, "600 K": -44, "900 K": -49}}, "undoped_conductivity_over_relaxation_time_1e18_per_ohm_m_s": {"300 K": 55, "600 K": 56, "900 K": 58}, "undoped_conductivity_over_relaxation_time_by_axis_1e18_per_ohm_m_s": {"a": {"300 K": 70, "600 K": 71, "900 K": 72}, "c": {"300 K": 25, "600 K": 27, "900 K": 30}}, "undoped_carriers_of_each_sign_per_cm3": {"300 K": 2.4e+20, "600 K": 2.7e+20, "900 K": 3.1e+20}, "fermi_level_below_the_valence_band_top_eV": {"300 K": [0.63, 0.63, 0.65, 1.05], "600 K": [0.64, 0.65, 0.67, 1.03], "900 K": [0.67, 0.67, 0.7, 1.01]}, "conductivity_mass_in_electron_masses": {"300 K": [0.18, 0.18, 0.19, 0.46], "600 K": [0.19, 0.19, 0.2, 0.44], "900 K": [0.21, 0.21, 0.22, 0.43]}, "seebeck_mass_in_electron_masses": {"300 K": [0.19, 0.19, 0.2, 0.45], "600 K": [0.19, 0.19, 0.2, 0.43], "900 K": [0.19, 0.19, 0.2, 0.43]}, "highest_power_factor_over_relaxation_time_1e10_W_per_m_K2_s": {"300 K": 1.1, "600 K": 4.2, "900 K": 8.4}, "doping_at_that_power_factor_per_cm3": {"300 K": 1e+21, "600 K": 1e+21, "900 K": 1e+21}, "seebeck_coefficient_at_that_power_factor_microvolt_per_K": {"300 K": 14, "600 K": 26, "900 K": 36}, "overlap_of_these_bands_eV": 0.73}, "structure": {"cell": {"a": 4.798, "c": 7.776}, "sites": [["Pr", "2a", 0, 0, 0], ["Ag", "2b", "1/3", "2/3", 0.199], ["Sn", "2b", "1/3", "2/3", 0.7795]], "relaxed_in": "r²SCAN", "starting_structure": "a calculated one from the Materials Project"}, "ground_state": {"method": "r²SCAN", "program": "our DFT code", "energy_above_hull_meV_per_atom": 0, "magnetic_order_without_4f_moments": "none"}, "notes_on_the_results": {"notes": ["The bands are r²SCAN's, corrected by a fit to HSE06's own levels at 98 k-points. Near the edges the fit misses a point that is left out of it by about 20 meV, on average.", "The bands have an overlap of 0.73 eV, against an overlap of 0.65 eV in r²SCAN. A narrow gap or an overlap can change much with the method, and these results with it. The 4f electrons of Pr are held in the core. That leaves out their moments, which would scatter the carriers, and their levels, which may lie in the gap and trap them.", "Within 0.3 eV of their top, the valence bands have maxima at a point near k = (0, 0, 0.13) (2 valleys, shared by 2 bands). Here k is in the reciprocal axes of the conventional cell. Valleys with a barrier of under 15 meV between them count as one.", "These bands leave out spin–orbit coupling, which our DFT code can't give with the PAW files that we made to hold 4f in the core. It would change the coefficient wherever it splits or moves a band's edge, and may well split the holes', which several bands share. In VASP's r²SCAN, the bands have an overlap of 0.63 eV with it, and an overlap of 0.64 eV without.", "If the real crystal has a gap, even HSE06 may leave it too narrow or closed, since the structure was relaxed without one, which can move the bonds that set it.", "The undoped crystal's own electrons and holes change the coefficient by 10 μV/K or more up to 10²⁰ per cm³ at 300 K, up to 10²⁰ at 600 K and up to 10²⁰ at 900 K, and the second set's often at heavier doping and lower temperature too. Those values, of which some even have their sign reversed, hang on the overlap, and on giving electrons and holes the same relaxation time.", "The undoped values hang on the overlap, and the coefficient above all on the assumption that electrons and holes have the same relaxation time. At 300, 600 and 900 K the two sets disagree even in its sign, so the bands alone don't settle it.", "The highest power factor is sought among the dopings of 10¹⁷ to 10²¹ per cm³ that give the coefficient the carriers' own sign, and leave the Fermi level within 0.5 eV of the overlap. At 300, 600 and 900 K it is still rising at one of those limits. At 300, 600 and 900 K its coefficient is under 100 μV/K in size, so the carriers' own conduction of heat would leave a poor thermoelectric.", "The remaining notes are on the crystal's structure and ground state.", "Learned potentials relaxed some other structures of this formula and put them higher, and DFT didn't calculate them, so one may still be lower."]}, "run_times": {"this_property": ["Our DFT code, r²SCAN single point with band energies, 6 runs (6 atoms, 486 k-points): from 11 s (bands at 5 k-points) to 32 s (bands at 177 k-points) on 4 vCPUs (AMD EPYC), summing to 1.7 min.", "Our DFT code, r²SCAN single point with band energies, 2 runs (6 atoms, 486 k-points): 13 s (bands at 246 k-points) and 13 s (bands at 242 k-points) on 16 vCPUs (AMD EPYC).", "Gaussian-process model of a hybrid's correction to the bands, 5 runs: 1 to 2 s each on 4 vCPUs (Intel Xeon), summing to 9 s.", "Our DFT code, HSE06 single point with band energies, 4 runs (6 atoms, 75 k-points, light settings): from 2.4 min to 2.8 min (both of those: bands at 20 k-points) on 16 vCPUs (AMD EPYC), summing to 10 min.", "BoltzTraP2, band interpolation and Boltzmann transport (6 atoms, 11 bands, 661 irreducible k-points): 44 s on 4 vCPUs (AMD EPYC).", "BoltzTraP2, band interpolation and search for valleys (6 atoms, 11 bands, 661 irreducible k-points): 24 s on 4 vCPUs (Intel Xeon).", "Together these used 3.1 vCPU-hours."]}}